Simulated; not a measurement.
{"formula": "NdCu4Ag", "space_group": "F-43m", "property": "optical response and colour of a metal", "method": {"name": "r²SCAN", "program": "our DFT code", "known_error": "In our tests on 21 metals, its reflectance near 633 nm missed the measured one by 4 percentage points in the median, but by 19 to 28 in copper, TiN and AuAl₂, and in an earlier test by 38 in VN."}, "notes": ["The spectrum is that of independent particles, without local fields or spin–orbit coupling. The free electrons' damping isn't calculated, but taken as 0.1 eV. The transitions between bands are smeared by 0.1 eV, and their lifetimes, which would smooth peaks and dips, are left out.", "A reflectance is a flat surface's at normal incidence, and the colour is that of its mirror reflection in daylight. They and ε are means over polarisations. The film is free-standing and has that mean ε, and the sunlight is AM1.5G. The sphere is far smaller than the wavelength, and a value for a range is a mean over photon energy.", "r²SCAN puts the filled d bands of Cu too high, so any transitions from them begin too low, in a true metal by some tenths of an eV. The 4f electrons of Nd are held in the core, so every transition from or to them is missing.", "The lowest plasmon is taken as the first energy at which ε₁ rises through zero with an ε₂ under 2, or under 5 if that zero is sharp. The strongest peak of energy loss can lie far higher. Over 8 eV ε₁ often grazes zero, so the plasmon can be many eV wide, and another zero could have counted. Its energy hasn't been tested against measurement.", "The remaining notes are on the crystal's structure and ground state.", "Nd is calculated as trivalent, with its 4f electrons held in the core, so their moment and levels are left out. Its PAW file is pslibrary's, regenerated with an added f projector that was set by agreement with VASP."], "values": {"unscreened_plasma_energy_of_free_electrons_eV": 3.23, "lowest_plasmon_eV": 10.18, "interband_onset_eV": null, "reflectance_percent": {"450 nm": 50, "550 nm": 57, "633 nm": 58, "650 nm": 59}, "permittivity_at_633_nm": {"ε1": -4.1, "ε2": 20}, "interband_ε2": {"0.5 eV": 163, "0.75 eV": 53, "1 eV": 29, "1.25 eV": 13, "1.5 eV": 6.9, "2 eV": 19, "3 eV": 10, "5 eV": 7.2}, "plasmonic_quality_−ε1/ε2_at_633_nm": 0.2, "colour_CIELAB": {"L*": 80, "a*": -2, "b*": 5, "C*": 5}, "sunlight_absorbed_by_an_opaque_piece_percent": 38, "daylight_through_a_10_nm_film_percent": 25, "absorption_of_a_small_sphere_in_water_um2_per_um3": {"400 to 700 nm": 19, "700 to 1350 nm": 7.3}, "mean_interband_ε2_from_800_to_2500_nm": 41}, "structure": {"cell": {"a": 7.184}, "sites": [["Nd", "4a", 0, 0, 0], ["Cu", "16e", 0.6231, 0.6231, 0.6231], ["Ag", "4c", 0.25, 0.25, 0.25]], "relaxed_in": "r²SCAN", "starting_structure": "a calculated one from the Materials Project"}, "ground_state": {"method": "r²SCAN", "program": "our DFT code", "energy_above_hull_meV_per_atom": 0, "magnetic_order_without_4f_moments": "none"}, "notes_on_the_results": {"notes": ["The mean ε₁ first rises through zero at 1.53 eV, but with an ε₂ of 7.4 that is too damped to count as a plasmon. The lowest zero that is sharp, or has little loss, is the plasmon at 10.18 eV.", "Up to 8 eV, the mean ε₂ of the transitions between bands has local peaks of 26 at 1.8 eV and 9.8 at 4.3 eV. It is already over 1 at 0.3 eV, the lowest energy that is looked at, so no onset is given. A clear window, in which it stays under 1 just above the plasmon, is looked for only where the plasmon lies under 5 eV.", "Between 0.5 and 5 eV, a small sphere of it in water absorbs with its most prominent peak at 1.48 eV, where its cross-section for each volume is 22 μm² per μm³ and ε is −3.6 + 7.1i. By 5 eV that cross-section has risen further, to 64. The sphere's plasmon needs ε₁ near −3.5 and a small ε₂."]}, "run_times": {"this_property": ["Our DFT code, r²SCAN single point with independent-particle optics (6 atoms, 9×9×9 k-mesh, 34 empty bands): 14 min on 4 vCPUs (AMD EPYC)."]}}